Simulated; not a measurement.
{"formula": "Ag2InAlO4", "space_group": "P-3m1", "property": "point defect", "of": {"defect": "Al vacancy"}, "method": {"name": "HSE06 supercell at one k-point, with the atoms held where r²SCAN left them after a search in PBEsol, and corrected for its size", "program": "VASP 6.6.1, with our DFT code for the band gap and the permittivities, and pydefect 0.10.1 for the correction", "known_error": "This sort of defect wasn't checked systematically, but donors' levels deeper than 0.1 eV were 0.3 eV from measured ones on average, and anion vacancies' 0.5 eV; it binds localised holes less deeply than our study in r²SCAN, by up to 2 eV in the widest gaps."}, "notes": ["Charges from +1 to −3 were calculated, in a supercell of 96 atoms whose images lie 10.6 Å apart. There, at one mean-value k-point, away from Γ, VASP relaxed 29 defect structures with PBEsol, and then, with r²SCAN, the best at each charge that the defect held. A relaxation stops, often at its first step in the second functional, once it is predicted to gain under 4 meV more in the first or 8 meV in the second, and that gain is counted. One that runs out of steps may have up to 50 meV left. The size correction (after Kumagai and Oba) uses a static permittivity of 7.8 to 10.8 by axis.", "At a charge of −1 or above, the vacancy's holes can bond the anions around it in many ways. So further starting structures brought those anions together, or moved one towards the empty site. The most promising new structures, if any, were also relaxed in r²SCAN, and count where it finds them clearly lower. A still lower one isn't ruled out.", "Only the nearest neighbours are listed, so longer bonds may be left out.", "The remaining notes are on the crystal's structure and ground state.", "r²SCAN puts Cu's and Ag's filled d levels too high, so such a compound's gap is typically 0.8 to 1.5 eV too narrow, and can close."], "caution": "Some of these results are doubtful; see the notes after them.", "structure": {"cell": {"a": 3.071, "c": 12.557}, "sites": [["Ag", "2d", "1/3", "2/3", 0.2604], ["In", "1a", 0, 0, 0], ["Al", "1b", 0, 0, 0.5], ["O", "2d", "1/3", "2/3", 0.094], ["O", "2d", "1/3", "2/3", 0.4279]], "relaxed_in": "r²SCAN", "starting_structure": "a calculated one from the Open Quantum Materials Database"}, "values": {"host_band_gap_eV": 2.04, "stable_charges": null, "transition_levels": [{"charges": "+1/-1", "above_valence_band_eV": null, "below_conduction_band_eV": null}, {"charges": "-1/-2", "above_valence_band_eV": 0.95, "below_conduction_band_eV": 1.1}, {"charges": "-2/-3", "above_valence_band_eV": 1.26, "below_conduction_band_eV": 0.79}]}, "ground_state": {"method": "r²SCAN", "program": "our DFT code", "energy_above_hull_meV_per_atom": 96, "magnetic_order": "none"}, "notes_on_the_results": {"notes": ["VASP then ran HSE06 on five of the defect's structures and on the perfect cell, with the atoms held. Those are the states that were stable in r²SCAN or might become so, and the hybrid hasn't tested any other charge. The valence-band top is the perfect cell's highest level, moved by r²SCAN's step from its k-point to the true top, and the gap of 2.0 eV is HSE06's by our DFT code.", "As the Fermi level rises through the gap, the defect's charge seems to go from +1 to −1, then −2, then −3. (+1/−1) isn't settled: at a charge of 0, its hole might trap itself in so polar a crystal, and no distortion that would trap it was calculated. Whatever that state's energy, the charges +1 and −1 cross 0.48 eV above the valence-band top and 1.57 eV below the conduction-band bottom, so the acceptor level is at least that deep. The charge of +1 may not be stable at all, since the state at a charge of 0 may lie lower. (−1/−2) lies 0.95 eV above the valence-band top and 1.10 eV below the conduction-band bottom. (−2/−3) lies 1.26 eV above the valence-band top and 0.79 eV below the conduction-band bottom.", "Counting from the valence-band top, the study from r²SCAN's energies, in the same gap, has (+1/−1) unsettled at 0.40 eV; (−1/−2) unsettled at 0.42 eV; (−2/−3) at 1.40 eV. That study's energy at a charge of −2 isn't plain r²SCAN's, whose self-interaction tends to spread a carrier. The trapped hole's energy is taken from its orbital, as calculated in the same structure without that carrier.", "At a charge of −3, its 6 nearest O (at first 1.99 Å away) move about 0.35 Å outwards. At a charge of −2, with one unpaired electron and 61% of the atoms' spin on one O, its 6 nearest O (at first 1.99 Å away) move about 0.3 Å outwards. At a charge of −1, its 6 nearest O (at first 1.99 Å away) move by up to 0.6 Å outwards and 0.1 Å inwards, and two O have formed a bond of 1.54 Å. At a charge of +1, one O atom nearby moves 2.1 Å, into the empty site, and then has 2 O at 1.47 Å.", "At a charge of +1, HSE06 leaves a force of 1.0 eV/Å, net of any in the perfect cell, on an atom, so that state might gain up to some tenths of an eV by relaxing. With self-interaction taken out, the study in r²SCAN traps a hole 1.40 eV from the valence-band top, at a charge of −2. Methods can differ by half an eV or more on such a carrier, even on one structure.", "The study in r²SCAN has these doubts, which the hybrid hasn't tested. With the Fermi level at the valence-band top, In on Al's site and a distant vacancy of In together cost 0.9 eV less, so there this vacancy may turn into such a pair."]}, "run_times": {"this_property": ["Our DFT code, r²SCAN single point (8 atoms, 144 k-points): 8 s on 4 vCPUs (Intel Xeon).", "Our DFT code, HSE06 single point with band energies (8 atoms, 225 k-points, bands at 2 k-points): 27 s on 16 vCPUs (AMD EPYC).", "Our DFT code, r²SCAN single point with band energies (8 atoms, 225 k-points, bands at 4 k-points): 9 s on 4 vCPUs (Intel Xeon).", "Our DFT code, r²SCAN DFPT Γ-point phonons, permittivity and Born charges with their ground state (8 atoms, 225 k-points, further k-points of its own for the field's response): 31 s on 16 vCPUs (AMD EPYC).", "pydefect, finite-size charge corrections, 40 runs: 1 to 4 s each on 4 vCPUs, summing to 91 s.", "Its runs, timed or not, include those on the perfect crystal, and the semilocal search for the defect's structures."]}}